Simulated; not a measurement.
{"formula": "SrRuRh2Ga4", "space_group": "R-3m", "property": "Bader charges", "method": {"name": "r²SCAN, with Bader's analysis of the density", "program": "our DFT code", "known_error": "In our tests on over 100 crystals, our DFT code's and VASP's mean charges of an element differed by 0.01 e in the median, and by about 0.3 e at most, in perchlorates, where our DFT code's match a calculation with all the electrons."}, "notes": ["Sites are numbered by element in the order of the structure's list, and are given only where an element's atoms differ by 0.05 e or more.", "A Bader charge is not an oxidation state: in a salt it's usually smaller, and in an alloy it also counts how the atoms share the space.", "Our own script averages the atoms' charges, and gives any maximum of the density on a bond between two like atoms of a non-metal or metalloid to those atoms.", "Electrons between the atoms, as in an electride, count as an atom's unless the density has a maximum there."], "structure": {"cell": {"a": 4.197, "c": 27.903}, "sites": [["Sr", "3a", 0, 0, 0], ["Ru", "3b", 0, 0, 0.5], ["Rh", "6c", 0, 0, 0.2323], ["Ga", "6c", 0, 0, 0.135], ["Ga", "6c", 0, 0, 0.4099]], "relaxed_in": "r²SCAN", "starting_structure": "a calculated one from the Alexandria database"}, "values": {"mean_charges_e": {"Sr": 1.38, "Ru": -0.58, "Rh": -0.92, "Ga": 0.26}, "charges_of_unlike_sites_e": {"Ga1": 0.53, "Ga2": -0.02}, "mean_basin_volumes_Å3": {"Sr": 20.1, "Ru": 16.1, "Rh": 21.4, "Ga": 15.7}}, "ground_state": {"method": "r²SCAN", "program": "our DFT code", "energy_above_hull_meV_per_atom": 51, "magnetic_order": "none"}, "run_times": {"this_property": ["Our DFT code, r²SCAN single point with Bader charges (8 atoms, 722 k-points): 27 s on 4 vCPUs (AMD EPYC)."]}}